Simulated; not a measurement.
{"conductor": "RhAl (CsCl type)", "boundary": "Σ19 (116)[1-10] symmetric tilt boundary", "disorientation_deg": 26.5, "series": ["The resistance of grain boundaries in RhAl (CsCl type): symmetric tilt about [1-10]", "The resistance of the Σ19 (116)[1-10] symmetric tilt boundary in cubic conductors"], "method": "Landauer transmission at zero bias between two semi-infinite perfect crystals, from plane-wave PAW DFT in our DFT code, in r²SCAN, PBEsol and LAK (the meta-GGA of Lebeda, Aschebrock and Kümmel), all on one structure. The junction's potential comes from a slab of 200 atoms, with about 15 Å or more of each crystal, k-points that span 57 Å or more, Fermi–Dirac occupations at 300 K and no search for lower electronic states. Each crystal's potential comes from a bulk run of its own. The plane waves fade out smoothly around 450 eV in r²SCAN, 360 eV in PBEsol and 570 eV in LAK. The conductance per area, G, is averaged over the electrons' energies at 300 K, with the atoms at rest, and is summed over 413 inequivalent k-points in r²SCAN, which the program refined. With G₁ and G₂ the perfect crystals' ballistic conductances, the specific resistance is 1/G − (1/G₁ + 1/G₂)/2, a formula that takes the arriving electrons' directions to be randomised. 1 fΩ m² is 10⁻¹⁵ Ω m². In r²SCAN, PBEsol and LAK we left out the program's second self-consistent run, at 300 K and on refined k-points.", "structure_found_by": "The clean boundary is flat, ordered and at 0 K. 545 trials on interatomic potentials, ranked by the learned potential PET-MAD, proposed its forms, at the crystal's own composition. r²SCAN relaxed the best in a periodic bicrystal, whose boundaries are about 12 Å apart, and this is the lowest that ended soundly, or the simplest that ties with it. It was then set between two perfect crystals at r²SCAN's lattice, which were held at the offset of that bicrystal's grains, and r²SCAN relaxed the 19 Å between them again, in a slab with about 7 Å or more of each.", "tests": "On 15 ordered grain boundaries in 11 conductors, 25 Å of each crystal in the slab changed the resistance by at most 0.5%. Relaxing a region about 10 Å thicker around each of those boundaries changed its resistance by at most 2%. As a second code, SIESTA with TBtrans repeated 200 of our smaller ordered boundaries in PBEsol, on the same structures and by the same formula. Of those, 95 had a guest, and 183 were drawn at random. It gave no result on 2 more. Our DFT code's whole resistance differed from SIESTA's by a median 1.3%, and by at most 20%.", "lab_check": "We found no usable measurement of the resistance of a boundary or fault in such a compound. On elemental metals' clean boundaries this method missed its lab check, as in earlier studies, since real polycrystals resisted up to several times as much.", "doubts": ["Some of these results are doubtful; see the notes after them."], "results": {"r²SCAN": {"specific_resistance_fOhm_m2": 2.36, "conductance_per_fOhm_m2": 0.2203, "perfect_crystal's_ballistic_conductance_per_fOhm_m2": 0.46, "percent_of_channels_reflected": 52.1, "program's_estimate_of_the_k_sum's_error_in_the_conductance_percent": 0.7}, "PBEsol": {"specific_resistance_fOhm_m2": 2.26, "conductance_per_fOhm_m2": 0.228, "perfect_crystal's_ballistic_conductance_per_fOhm_m2": 0.47, "percent_of_channels_reflected": 51.5, "program's_estimate_of_the_k_sum's_error_in_the_conductance_percent": 0.6}, "LAK": {"specific_resistance_fOhm_m2": 2.56, "conductance_per_fOhm_m2": 0.2078, "perfect_crystal's_ballistic_conductance_per_fOhm_m2": 0.444, "percent_of_channels_reflected": 53.2, "program's_estimate_of_the_k_sum's_error_in_the_conductance_percent": 0.6}}, "range_across_methods_as_percent_of_their_mean": 12.5, "resistivity_that_one_such_boundary_across_a_line_every_10_nm_would_add_uOhm_cm": {"r²SCAN": 23.6, "PBEsol": 22.6, "LAK": 25.6}, "copper_calculated_likewise": {"boundary": "Σ5 (210)[001] symmetric tilt boundary", "specific_resistance_fOhm_m2": {"r²SCAN": 0.142, "PBEsol": 0.14, "LAK": 0.146}, "this_boundary's_over_that": {"r²SCAN": 17, "PBEsol": 16, "LAK": 18}}, "the_boundary": {"about": "In r²SCAN, for the clean boundary in the periodic bicrystal. A bond joins unlike atoms within 3.22 Å. An atom is disturbed if its neighbours lie, as a root mean square, over a tenth of the shortest bond from their places in either grain.", "lattice_constants_A": [2.979, 2.979, 2.979], "energy_J_m2": 1.341, "excess_volume_A3_per_A2": 0.39, "repeat's_area_A2": 54.7, "the_boundary's_plane_is": "a glide plane", "disturbed_atoms_per_nm2": 36.6, "net_bonds_missing_per_nm2": 7.3, "shortest_distances_A": {"bicrystal": {"Al–Al": 2.64, "Al–Rh": 2.42, "Rh–Rh": 2.72}, "bulk": {"Al–Al": 2.98, "Al–Rh": 2.58, "Rh–Rh": 2.98}}}, "its_electrons": {"method": "r²SCAN", "percent_reflected_at_0.15_eV_below_the_Fermi_level_at_it_and_0.15_eV_above": [52, 52, 56], "least_and_most_Bader_charge_e": {"between_the_crystals": {"Al": [1.83, 2.15], "Rh": [-2.78, -1.66]}, "in_the_lower_crystal": {"Al": 2.15, "Rh": -2.14}}}, "structure": {"repeat_in_the_plane_A": [[4.2123, 0.0, 0.0], [0.0, 12.9832, 0.0]], "lower_crystal": {"fills_the_heights_below_A": 3.094, "vectors_A": [[4.2123, 0.0, 0.0], [0.0, 12.9832, 0.0], [-2.1061, 2.05, 0.4832]], "atoms_A": [["Rh", 3.159, 1.537, 4.302], ["Al", 3.159, 3.246, 6.235]]}, "atoms_between_A": [["Al", 3.159, 3.924, 3.339], ["Rh", 3.159, 10.419, 3.345], ["Al", 1.053, 5.976, 3.826], ["Rh", 1.053, 12.471, 3.814], ["Al", 3.159, 8.025, 4.311], ["Rh", 3.159, 1.529, 4.31], ["Al", 1.053, 10.072, 4.79], ["Rh", 1.053, 3.58, 4.782], ["Al", 3.159, 12.124, 5.282], ["Rh", 3.159, 5.633, 5.262], ["Al", 1.053, 1.185, 5.771], ["Rh", 1.053, 7.676, 5.759], ["Al", 3.159, 3.23, 6.244], ["Rh", 3.159, 9.732, 6.227], ["Rh", 1.053, 11.779, 6.702], ["Al", 1.053, 5.277, 6.741], ["Rh", 3.159, 0.828, 7.222], ["Al", 3.159, 7.333, 7.227], ["Rh", 1.053, 2.896, 7.658], ["Al", 1.053, 9.394, 7.698], ["Rh", 3.159, 4.931, 8.16], ["Al", 3.159, 11.416, 8.216], ["Al", 1.053, 0.462, 8.686], ["Rh", 1.053, 6.959, 8.667], ["Rh", 3.159, 9.046, 9.084], ["Al", 3.159, 2.564, 9.142], ["Rh", 1.053, 11.084, 9.66], ["Al", 1.053, 4.574, 9.75], ["Al", 3.159, 6.552, 10.123], ["Rh", 3.159, 0.061, 10.159], ["Rh", 1.053, 2.172, 10.456], ["Al", 1.053, 8.73, 10.504], ["Rh", 3.159, 4.253, 11.175], ["Al", 3.159, 10.767, 11.458], ["Rh", 1.053, 6.238, 11.698], ["Al", 1.053, 12.666, 11.73], ["Rh", 3.159, 8.318, 11.782], ["Al", 3.159, 1.876, 11.831], ["Al", 1.053, 8.368, 13.109], ["Rh", 1.053, 1.827, 13.158], ["Al", 3.159, 6.175, 13.21], ["Rh", 3.159, 12.729, 13.242], ["Al", 1.053, 4.276, 13.482], ["Rh", 1.053, 10.745, 13.765], ["Al", 3.159, 2.239, 14.436], ["Rh", 3.159, 8.664, 14.484], ["Rh", 1.053, 6.552, 14.782], ["Al", 1.053, 0.061, 14.818], ["Al", 3.159, 11.065, 15.19], ["Rh", 3.159, 4.593, 15.28], ["Al", 1.053, 9.056, 15.798], ["Rh", 1.053, 2.555, 15.857], ["Rh", 3.159, 0.467, 16.273], ["Al", 3.159, 6.954, 16.255], ["Al", 1.053, 4.924, 16.724], ["Rh", 1.053, 11.423, 16.78], ["Al", 3.159, 2.902, 17.242], ["Rh", 3.159, 9.387, 17.282], ["Al", 1.053, 0.841, 17.713], ["Rh", 1.053, 7.32, 17.718], ["Al", 3.159, 11.768, 18.199], ["Rh", 3.159, 5.287, 18.238], ["Al", 1.053, 9.721, 18.696], ["Rh", 1.053, 3.241, 18.714], ["Al", 3.159, 7.677, 19.169], ["Rh", 3.159, 1.184, 19.181], ["Al", 1.053, 5.632, 19.658], ["Rh", 1.053, 12.125, 19.679], ["Al", 3.159, 3.581, 20.15], ["Rh", 3.159, 10.072, 20.158], ["Al", 1.053, 1.533, 20.63], ["Rh", 1.053, 8.02, 20.631], ["Al", 3.159, 12.467, 21.115], ["Rh", 3.159, 5.979, 21.127], ["Al", 1.053, 10.416, 21.601], ["Rh", 1.053, 3.927, 21.595]], "upper_crystal": {"fills_the_heights_above_A": 21.846, "vectors_A": [[-4.2123, 0.0, 0.0], [0.0, -12.9832, 0.0], [2.1061, -2.05, 0.4832]], "atoms_A": [["Rh", 1.053, 11.446, 16.772], ["Al", 1.053, 9.737, 18.705]]}}, "notes_on_the_results": {"doubts": ["In the transmission's longer slab r²SCAN leaves a force of 0.12 eV/Å on a relaxed atom."]}, "run_times": ["r²SCAN relaxation between two leads, in our DFT code (132 atoms): 328 s on 32 vCPUs (Intel Xeon).", "r²SCAN transmission in our DFT code (200 atoms): 4,437 s on 32 vCPUs (Intel Xeon).", "PBEsol transmission in our DFT code (200 atoms): 1,213 s on 32 vCPUs (AMD EPYC).", "LAK transmission in our DFT code (200 atoms): 6,358 s on 32 vCPUs (Intel Xeon)."]}